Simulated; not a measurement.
{"formula": "InGaAlSb3", "space_group": "Imm2", "property": "second-order optical susceptibility", "method": {"name": "r²SCAN perturbation theory to third order, for the electrons at low frequency with the ions held, on the structure from r²SCAN+rVV10", "program": "The DFT code, with our own scripts for the figures over directions", "known_error": "The error of these figures isn't known, since our tests against measurement counted no such run."}, "notes": ["The response has local fields but no excitons, and keeps r²SCAN's own gap, which is about 0.6 eV on its k-mesh, though a mesh can miss the band edges.", "The values leave out spin–orbit coupling.", "The remaining notes are on the crystal's structure and ground state.", "Without spin–orbit coupling, a narrow gap in r²SCAN+rVV10 of a compound of Sb, Te, Hg or Tl can be too wide as well as too narrow.", "With spin–orbit coupling a gap in r²SCAN+rVV10 is usually too narrow, so it needn't be nearer the real one than the gap without."], "caution": "Some of these results are doubtful; see the notes after them.", "values": {"powder_d_pm_per_V": null, "largest_d_with_pump_and_harmonic_polarised_alike_pm_per_V": null}, "structure": {"cell": {"a": 4.417, "b": 4.424, "c": 18.834}, "sites": [["In", "2a", 0, 0, 0], ["Ga", "2a", 0, 0, 0.3305], ["Al", "2a", 0, 0, 0.6705], ["Sb", "2b", 0, 0.5, 0.2509], ["Sb", "2b", 0, 0.5, 0.5911], ["Sb", "2b", 0, 0.5, 0.9095]], "relaxed_in": "r²SCAN+rVV10", "starting_structure": "a calculated one from the Materials Project"}, "ground_state": {"method": "r²SCAN+rVV10", "program": "dft", "energy_above_hull_meV_per_atom": 13, "magnetic_order": "none"}, "notes_on_the_results": {"notes": ["This run failed a check, so its figures are only in these notes, as calculated, and aren't given as values. In r²SCAN+rVV10 the least direct gap is only 0.63 eV, under our limit of 0.7 eV, below which a response of third order depends strongly on the gap, and may not be converged.", "d = χ⁽²⁾/2 in pm/V, with x, y and z along a, b and c: d₃₁ = +233, d₃₂ = −200, d₃₃ = +22.5, and symmetry gives the rest.", "Kurtz and Perry's root mean square over orientations, as for a powder, is 184 pm/V. With the pump and its harmonic polarised alike, d reaches 273 pm/V, at θ = 54° from z and φ = 0° from x.", "The electrons' refractive index at low frequency is 3.641 for light polarised along a, 3.637 along b and 3.624 along c. Miller's ratio, the powder's d over the cube of the mean susceptibility of 12.2, is 0.101 pm/V. The run bounds its own numerical error at 0.29 pm/V in an entry of d."]}, "run_times": {"this_property": ["r²SCAN DFPT Raman tensors and χ⁽²⁾ with their ground state (6 atoms, 5×5×5 k-mesh, 10×10×10 k-mesh for the density and further k-points of its own for the field's response): 18 min on 16 vCPUs (AMD EPYC)."]}}